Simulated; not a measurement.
{"formula": "FeCoB", "space_group": "Fmmm", "property": "surface energy and work function", "of": {"face": "(0 1 0)", "terminations": ["Fe, with 2 B at 0.61 Å beneath it as cut", "2 Co, with Fe at 1.17 Å beneath it as cut"]}, "method": {"name": "r²SCAN on a slab", "program": "dft", "known_error": "In our r²SCAN tests on four faces of Fe and Ni, work functions were 0.25 to 1.0 eV too low, and Fe's mean surface energy matched measurement; other magnets' are untested."}, "notes": ["The slab was started in the crystal's magnetic order, and no other was tried at the face.", "The surface stress is rough: in our test on one face of a metal, it went from 0.8 to 1.9 N/m with the mesh and the thickness.", "The moments are sizes, for each element's outermost atoms, however deep those lie. Each is within a sphere whose radius is about 0.4 of its atom's shortest bond, so a change in that bond at the face changes the value by that alone.", "The cut breaks 53.5 Fe–Co (2.66 to 2.67 Å), 26.7 Co–B (2.14 Å) and 6.7 Fe–Fe (2.33 Å) bonds per nm², for the two new faces together.", "The slab's two sides differ, so its energy and stress are their means, and any pair of numbers is in the order of the terminations.", "The slab is bare and stoichiometric. A learned potential (PET-OMat) chose its cut and starting positions, from which r²SCAN relaxed it, with its middle held. A reconstruction may have been missed, and no other thickness was tried.", "The remaining notes are on the crystal's structure and ground state.", "r²SCAN puts the magnetic metals Cr, Fe and Co too low in energy beside many of their compounds, so one that has been made can seem unstable, most of all where that element is among its competing phases.", "r²SCAN can give a metal moments that are too large, or that the real one lacks, and can choose the wrong order."], "values": {"mean_surface_energy_J_per_m2": 2.84, "work_function_eV": [3.84, 4.91], "mean_tensile_surface_stress_averaged_over_directions_N_per_m": 2.0, "outer_atoms_move_out_from_slab_middle_A": [{"Fe": -0.07}, {"Co": -0.12}], "moment_within_spheres_of_topmost_atoms_μB": [{"Fe": 2.65, "Co": 1.4}, {"Fe": 2.65, "Co": 1.82}], "their_moment_within_spheres_in_the_crystal_μB": [{"Fe": 2.4, "Co": 1.5}, {"Fe": 2.4, "Co": 1.5}]}, "structure": {"cell": {"a": 4.163, "b": 7.084, "c": 7.185}, "sites": [["Fe", "8h", 0, 0.1645, 0], ["Co", "8i", 0, 0, 0.3334], ["B", "8f", 0.25, 0.25, 0.25]], "relaxed_in": "r²SCAN", "starting_structure": "a calculated one from the Materials Project", "slab": {"atoms": 18, "thickness_A": 10.6, "surface_cell": {"a": 4.15, "b": 4.15, "gamma": 119.8}}}, "ground_state": {"method": "r²SCAN", "program": "dft", "energy_above_hull_meV_per_atom": 45, "magnetic_order": "ferromagnetic"}, "notes_on_the_results": {"notes": ["Another cut of this face gives 2.82 J/m², as the mean of its two sides."]}, "run_times": {"this_property": ["The learned potential PET-OMat, first guess at the structure, which DFT may not use (6 atoms): 8 s on 4 vCPUs (Intel Xeon).", "The learned potential PET-OMat, screening and relaxations of candidate slabs, 4 runs (at most 96 atoms): from 33 s (1 face) to 2.1 min (14 faces) on 16 vCPUs, summing to 4.0 min.", "r²SCAN relaxation in a fixed cell (24 atoms, 81 k-points, spin-polarised, cell with vacuum, 4 steps): 5 s on one H100 GPU.", "r²SCAN single point, 3 runs (spin-polarised): from 23 s (6 atoms, 4,116 k-points) to 1.8 min (24 atoms, 196 k-points, cell with vacuum) on 16 vCPUs (AMD EPYC), summing to 3.3 min.", "r²SCAN relaxation in a fixed cell, 4 runs (spin-polarised, cell with vacuum): from 21 s (18 atoms, 81 k-points, 5 steps) to 2.8 min (36 atoms, 45 k-points, 5 steps) on 16 vCPUs, summing to 5.4 min.", "r²SCAN single point, 6 runs (spin-polarised): from 12 s (6 atoms, 3,724 k-points) to 5.2 min (36 atoms, 112 k-points, cell with vacuum) on 16 vCPUs, summing to 8.2 min.", "Together these used 5.6 vCPU-hours and 5 s of an H100.", "These runs were for 5 cuts of its faces together."]}}